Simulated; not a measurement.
{"formula": "KNaHgTe2", "space_group": "I-4m2", "property": "orbital make-up of the electronic states", "method": {"name": "r²SCAN+rVV10, with Löwdin's projections of the states", "program": "our DFT code", "known_error": "In our tests on 61 crystals, our DFT code and VASP agreed within 0.05 eV on a centre and 1 point on a share nine times in ten, but another choice of orbitals often changes a share by 10 to 60% of itself, and typically moves a centre by 0.1 eV, or by 0.3 for an early metal's d and 0.7 for a metal's p."}, "notes": ["Our DFT code projects the states on free atoms' orbitals, made orthogonal by Löwdin's method, and our own script averages over energy, so counts and shares are approximate.", "A shell's centre is the mean energy of the middle 80% of its filled states, over all its element's atoms, and its marks are the means around their 10% and 90% points. Its count includes its share of the bonds, so a formally empty shell has one too.", "Energies are from the valence-band top, and states are counted down to −17 eV. A shell may have gaps between its marks, so its centre is a mean and needn't be a level. Weight in a distant band can pull a mark far out, and the centre too.", "The shares of the highest filled and the lowest empty state are means over any states that are degenerate with them. Those within 0.3 eV can differ, since a flatter band nearby can outweigh that state.", "These states are calculated without spin–orbit coupling, which would split Hg 5d and Te 5p, and could mix or swap the make-up of the band edges.", "The remaining notes are on the crystal's structure and ground state.", "The ground state's two gaps alone don't show whether spin–orbit coupling has inverted the bands.", "Without spin–orbit coupling, a narrow gap in r²SCAN+rVV10 of a compound of Sb, Te, Hg or Tl can be too wide as well as too narrow.", "With spin–orbit coupling a gap in r²SCAN+rVV10 is usually too narrow, unless the bands are inverted, so it needn't be nearer the real one than the gap without."], "caution": "Some of these results are doubtful; see the notes after them.", "values": {"filled_shells": {"K 3p": {"electrons_per_atom": 6.0, "centre_eV": -14.29, "lower_mark_eV": -14.3, "upper_mark_eV": -14.3}, "Hg 5d": {"electrons_per_atom": 10.0, "centre_eV": -6.8, "lower_mark_eV": -7.0, "upper_mark_eV": -6.5}, "Te 5s": {"electrons_per_atom": 1.9, "centre_eV": -10.53, "lower_mark_eV": -10.8, "upper_mark_eV": -7.9}, "Te 5p": {"electrons_per_atom": 5.0, "centre_eV": -1.62, "lower_mark_eV": -3.9, "upper_mark_eV": -0.6}}, "shares_within_0.3_eV_of_the_valence_band_top_percent": {"Te 5p": 94, "Hg 5d": 3, "Te 5s": 1, "the rest": 3}, "shares_within_0.3_eV_of_the_conduction_band_bottom_percent": {"Te 5p": 38, "Te 5s": 14, "the rest": 48}, "shares_of_the_highest_filled_state_percent": {"Te 5p": 95, "Hg 5d": 4, "the rest": 2}, "shares_of_the_lowest_empty_state_percent": {"Te 5p": 29, "Te 5s": 17, "the rest": 54}}, "structure": {"cell": {"a": 4.639, "c": 15.137}, "sites": [["K", "2a", 0, 0, 0], ["Na", "2c", 0, 0.5, 0.25], ["Hg", "2d", 0, 0.5, 0.75], ["Te", "4e", 0, 0, 0.3712]], "relaxed_in": "r²SCAN+rVV10", "starting_structure": "a calculated one from the Alexandria database"}, "ground_state": {"method": "r²SCAN+rVV10", "program": "our DFT code", "energy_above_hull_meV_per_atom": 21, "magnetic_order": "none"}, "notes_on_the_results": {"notes": ["The highest energy at which K 3p holds most of the states is −14.24 eV, and the next band begins 3.15 eV above that.", "The rest of the states lies in shells that aren't named, such as most elements' outer s, or in no orbital, as between the atoms. At the conduction-band bottom it is so large that the named shells are a poor description. Most metals' empty p shells aren't projected on, so their neighbours' counts and shares take in part of that weight.", "The remaining notes are on the crystal's structure and ground state.", "The crystal lies 21 meV per atom above another structure of this formula, one from our own calculations in space group Cm."]}, "run_times": {"this_property": ["Our DFT code, r²SCAN+rVV10 single point with density of states (5 atoms, 7×7×7 k-mesh, 13×13×13 k-mesh for the density of states): 27 s on 16 vCPUs (Intel Xeon)."]}}